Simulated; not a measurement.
{"formula": "Na2VOF5", "space_group": "P1", "property": "refractive index and optical absorption", "method": {"name": "r²SCAN by independent particles, moved to HSE06's gap, without excitons, local fields, phonons or spin–orbit coupling", "program": "dft", "known_error": "In our tests on 54 crystals with direct gaps over 1.2 eV, it missed the refractive index measured below the gap by 3% on average, while Abbe numbers were about a quarter too high, and absorption near the edge was often only half the measured."}, "notes": ["The onsets share the error of HSE06's gap. In our tests on 35 oxides of early transition metals to which it gave over 4 eV, HSE06's gap was always wider than the measured one, mostly an edge of absorption, by 1.0 eV on average.", "The remaining notes are on the crystal's structure and ground state.", "In a chromate or an alkali metal's vanadate, the gap in r²SCAN can be too wide, as four were by 15 to 23% in our tests."], "structure": {"cell": {"a": 5.455, "b": 5.549, "c": 5.69, "alpha": 104.49, "beta": 109.62, "gamma": 109.36}, "sites": [["Na", "1a", 0, 0, 0], ["Na", "1a", 0.02, 0.607, 0.432], ["V", "1a", 0.5196, 0.8109, 0.2372], ["O", "1a", 0.7391, 0.8513, 0.5312], ["F", "1a", 0.232, 0.4696, 0.161], ["F", "1a", 0.2415, 0.7682, 0.8789], ["F", "1a", 0.317, 0.9721, 0.3623], ["F", "1a", 0.6686, 0.6381, 0.0478], ["F", "1a", 0.7541, 0.1411, 0.2424]], "relaxed_in": "r²SCAN", "starting_structure": "a calculated one from the Alexandria database"}, "values": {"refractive_index_at_long_wavelengths": 1.51, "electronic_permittivity": 2.29, "refractive_index_at_589_nm": 1.54, "refractive_index_at_589_nm_by_polarisation": {"nearly perpendicular to the ac plane": 1.46, "at 22° from a": 1.49, "at 41° from c": 1.65}, "birefringence_at_long_wavelengths": 0.169, "birefringence_at_589_nm": 0.186, "abbe_number": 31, "onset_of_direct_absorption_at_1_per_μm_eV": 5.15, "onset_above_band_gap_eV": 0.18, "onset_of_direct_absorption_at_10_per_μm_eV": 6.06, "direct_absorption_at_589_nm_per_μm": 0, "efficiency_of_an_ideal_solar_cell_0.5_μm_thick_by_direct_absorption_percent": 0.0}, "ground_state": {"method": "r²SCAN", "program": "dft", "energy_above_hull_meV_per_atom": 23, "magnetic_order": "none"}, "notes_on_the_results": {"notes": ["Every transition is moved up by 1.67 eV, which makes the least direct gap 4.97 eV, as in HSE06. That is also its band gap.", "The transition across r²SCAN's least direct gap, at Γ, is forbidden or nearly so: its Kane energy 2|p|²/m is under 0.01 eV. No transition at that point up to 3.0 eV higher has a mean Kane energy of 1 eV.", "Some polarisation reaches 1 per μm at 5.13 eV, and at 5.95 eV all of them do, a spread of 0.82 eV. The first polarisation lies at 5° from a and the last nearly perpendicular to the ac plane, 89° apart. In between, the strongest absorption falls back to 0.00 per μm, at 5.83 eV.", "Up to 12 eV, the mean ε₂, smoothed by 0.1 eV, has 6 peaks, of which the lowest in energy and the most prominent are 8.5 at 6.4 eV, 1.7 at 7.4 eV, 3.8 at 9.1 eV and 2.9 at 10.0 eV."]}, "run_times": {"this_property": ["HSE06 single point with band energies (9 atoms, 48 k-points, bands at 4 k-points): 18 s on 16 vCPUs (Intel Xeon).", "r²SCAN single point with independent-particle optics (9 atoms, 5×5×5 k-mesh, 71 bands, k·p interpolation between the k-points): 44 s on 4 vCPUs (Intel Xeon).", "r²SCAN single point with independent-particle optics (9 atoms, 5×5×5 k-mesh, 1 k-point for the optics, 21 empty bands): 31 s on 4 vCPUs (Intel Xeon).", "Together these used 9.8 vCPU-minutes."]}}